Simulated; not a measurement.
{"formula": "Mg3PdO2(BO3)2", "space_group": "C2/m", "property": "spin–orbit splittings at the band edges", "method": {"name": "r²SCAN with spin–orbit coupling", "program": "dft", "known_error": "In our tests on 11 semiconductors with no atom heavier than tellurium, r²SCAN's split-off energies were typically 5% under the measured ones (in Carrier and Wei, arXiv:cond-mat/0403409), while its gaps are usually too narrow, and its spin splittings have had only one test against measurement (Sakano et al., arXiv:1205.3005)."}, "notes": ["The bands, and so the gap, were made self-consistent with spin–orbit coupling, with no atom moved.", "The crystal has an inversion, which with time reversal keeps every level twofold, so no band's spins are split.", "Coordinates of k are in the reciprocal axes of the conventional cell.", "The remaining notes are on the crystal's structure and ground state.", "In our tests on compounds of Rh, Ir, Pd, Pt or Au with oxygen or a halogen, the gap in r²SCAN was typically 30 to 50% narrower than HSE06's, which may itself be too wide."], "structure": {"cell": {"a": 16.832, "b": 3.09, "c": 5.203, "beta": 90.39}, "sites": [["Mg", "2a", 0, 0, 0], ["Mg", "4i", 0.1847, 0, 0.3356], ["Pd", "2d", 0, 0.5, 0.5], ["B", "4i", 0.3508, 0, 0.1585], ["O", "4i", 0.0591, 0, 0.3428], ["O", "4i", 0.3086, 0, 0.3801], ["O", "4i", 0.3227, 0, 0.9169], ["O", "4i", 0.4362, 0, 0.1715]], "relaxed_in": "r²SCAN", "starting_structure": "a guess, made by putting other elements into another crystal's structure, and relaxing or resizing it with learned potentials"}, "values": {"r²SCAN_gap_without_the_coupling_eV": 1.93, "r²SCAN_gap_with_the_coupling_eV": 1.93, "valence_top_at": "Γ", "conduction_bottom_at": "near k = (0.04, 0.38, 0)", "valence_spin_splitting_meV": 0, "valence_spin_splitting_coefficient_α_eV_Å": 0, "conduction_spin_splitting_meV": 0, "conduction_spin_splitting_coefficient_α_eV_Å": 0}, "ground_state": {"method": "r²SCAN", "program": "dft", "energy_above_hull_meV_per_atom": 0, "magnetic_order": "none"}, "notes_on_the_results": {"notes": ["Without the coupling, neither edge is a threefold level that lies clear of the other bands, so no split-off energy is given."]}, "run_times": {"this_property": ["r²SCAN+SOC single point with band energies (14 atoms, 80 k-points, with a search for the band edges over many further k-points): 13 s on 16 vCPUs (AMD EPYC)."]}}